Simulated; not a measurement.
{"formula": "InPO4", "space_group": "Cmcm", "property": "surface energy and band edges", "of": {"face": "(1 1 1)", "termination": "half a plane of In, with O at 0.16 Å beneath it as cut"}, "method": {"name": "r²SCAN on a slab, with HSE06 for the band edges that are marked so", "program": "dft", "known_error": "In our tests on ten faces, ionisation energies were on average 0.4 eV off in HSE06 and 0.8 in r²SCAN, and up to 1.1 and 1.7 too low (MgO), and seven faces' affinities 0.3 and 0.4 eV off on average, and up to 0.9 and 1.2; the surface energy is untested."}, "notes": ["The band edges are the crystal's own, and leave out the face's states in the gap.", "The cut leaves half of one plane on each side, and a face that ends in a whole plane can have very different values.", "The cut breaks 12.8 In–O (2.08 to 2.22 Å) bonds per nm², for the two new faces together.", "The slab is bare and stoichiometric. A learned potential (PET-OMat) chose its cut and starting positions, from which r²SCAN relaxed it, with its middle held. A reconstruction may have been missed.", "The remaining notes are on the crystal's structure and ground state.", "The gap in r²SCAN is typically 20 to 30% too narrow, by our tests."], "caution": "Some of these results are doubtful; see the notes after them.", "values": {"surface_energy_J_per_m2": 1.02, "ionisation_energy_eV": 8.39, "electron_affinity_eV": 5.08, "ionisation_energy_hse06_eV": 9.26, "electron_affinity_hse06_eV": 4.8, "gap_at_face_eV": 1.87, "filled_surface_states_above_valence_top_eV": 1.43, "tensile_surface_stress_averaged_over_directions_N_per_m": -0.7, "outer_atoms_move_out_from_slab_middle_A": {"In": -0.84}}, "structure": {"cell": {"a": 5.334, "b": 8.029, "c": 6.813}, "sites": [["In", "4a", 0, 0, 0], ["P", "4c", 0, 0.3528, 0.25], ["O", "8f", 0, 0.2537, 0.0609], ["O", "8g", 0.239, 0.4666, 0.25]], "relaxed_in": "r²SCAN", "starting_structure": "a measured one from the Crystallography Open Database", "slab": {"atoms": 120, "thickness_A": 18.6, "surface_cell": {"a": 8.35, "b": 9.64, "gamma": 102.9}}}, "ground_state": {"method": "r²SCAN", "program": "dft", "energy_above_hull_meV_per_atom": 0, "magnetic_order": "none"}, "notes_on_the_results": {"notes": ["Relaxing moves In atoms by up to 1.1 Å, so the values are of a face that has rearranged, and may no longer end as it was cut."]}, "run_times": {"this_property": ["The learned potential PET-OMat, first guess at the structure, which DFT may not use (12 atoms): 11 s on 4 vCPUs (AMD EPYC).", "The learned potential PET-OMat, screening and relaxations of candidate slabs, 3 runs (at most 128 atoms): from 2.5 min (1 face) to 14 min (13 faces) on 16 vCPUs, summing to 19 min.", "r²SCAN relaxation in a fixed cell, 6 runs (cell with vacuum): from 26 s (48 atoms, 8 k-points, 6 steps) to 2.0 min (120 atoms, 6 k-points, 9 steps) on 16 vCPUs (AMD EPYC), summing to 6.0 min.", "r²SCAN single point, 9 runs (cell with vacuum): from 10 s (48 atoms, 6 k-points) to 60 s (120 atoms, 9 k-points) on 16 vCPUs (AMD EPYC), summing to 3.9 min.", "r²SCAN single point, 3 runs: from 11 s (12 atoms, 90 k-points) to 17 s (24 atoms, 63 k-points) on 4 vCPUs (AMD EPYC), summing to 39 s.", "r²SCAN single point with band energies, 3 runs (cell with vacuum): from 49 s (72 atoms, 10 k-points, bands at 22 k-points) to 2.4 min (120 atoms, 6 k-points, bands at 14 k-points) on 16 vCPUs (AMD EPYC), summing to 5.0 min.", "r²SCAN single point with band energies, 2 runs (12 atoms, bands at 1 k-point): 5 s (48 k-points) and 6 s (63 k-points) on 4 vCPUs (AMD EPYC).", "HSE06 single point with band energies (12 atoms, 48 k-points, bands at 1 k-point): 11 s on 16 vCPUs (AMD EPYC).", "HSE06 single point, 3 runs (cell with vacuum): from 12 min (48 atoms, 6 k-points) to 87 min (72 atoms, 4 k-points) on 16 vCPUs (AMD EPYC), summing to 3.1 h.", "Together these used 58 vCPU-hours.", "These runs were for 3 cuts of its faces together."]}}